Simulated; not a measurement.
{"formula": "Au3InSn3", "space_group": "R-3", "property": "Mössbauer parameters", "of": {"nucleus": "197Au"}, "method": {"name": "r²SCAN", "program": "dft", "known_error": "Those of linear gold(I) were 11 to 38% too small, and those of square-planar gold(III) up to 1.9 mm/s off, most of all where the measured one is near zero."}, "notes": ["Spin–orbit coupling is left out, which can move the gradients at and beside Au, In and Sn. In our tests it moved some heavy elements' by next to nothing, and Bi's in Bi₂Se₃ by over half.", "The line was fitted to shifts from −1.47 to +2.45 mm/s, so one outside that range may be further off."], "values": {"sites": {"Au": {"isomer_shift_mm_per_s": null, "quadrupole_splitting_mm_per_s": 1.23, "Vzz_1e21_V_per_m2": 10.8, "asymmetry": 0.65, "Vzz_axis": "along c (towards a neighbouring Sn)"}}}, "structure": {"cell": {"a": 8.092, "c": 18.52}, "sites": [["Au", "18f", 0.0091, 0.3751, 0.4222], ["In", "6c", 0, 0, 0.1642], ["Sn", "18f", 0.0086, 0.2963, 0.6016]], "relaxed_in": "r²SCAN", "starting_structure": "a calculated one from the Alexandria database"}, "ground_state": {"method": "r²SCAN", "program": "dft", "energy_above_hull_meV_per_atom": 104, "magnetic_order": "none"}, "notes_on_the_results": {"notes": ["The parameters are for atoms at rest. Velocities are for the γ ray of 77.3 keV. The splitting has the sign of eQVzz, for the ground level's tabulated quadrupole moment Q of +547 mb (Stone, IAEA, INDC(NDS)-0833, 2021).", "At Au the isomer shift comes out as +4.27 mm/s.", "By Löwdin's projections in the DFT code, Au's d orbitals hold 9.63 electrons, and dxy + dx²−y² − (dxz + dyz)/2 − dz² is −0.03, with z along the axis of Vzz. These counts move charge from anions to cations, so they compare only between sites with like neighbours, and to about 0.03 electron. A positive imbalance makes Vzz more positive, but uneven p orbitals, which aren't counted, often outweigh it.", "The isomer shift is against a source in Pt, from the density at the nucleus by a straight line that is fitted to the measured shifts of 12 sites. It misses those by nearly a fifth of their range, so the shift isn't given as a value."]}, "run_times": {"this_property": ["r²SCAN single point with electric field gradients (14 atoms, 640 k-points): 23 s on 16 vCPUs (Intel Xeon).", "r²SCAN single point with electric field gradients on a coarser k-mesh as a check (14 atoms, 324 k-points): 2.3 min on 4 vCPUs (Intel Xeon).", "r²SCAN single point (14 atoms, 324 k-points): 33 s on 16 vCPUs (Intel Xeon).", "Together these used 24 vCPU-minutes."]}}